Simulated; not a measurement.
{"formula": "CuAu4Zn4", "space_group": "I4/mmm", "property": "plasma frequency and Fermi velocity", "method": {"name": "r²SCAN", "program": "The DFT code and BoltzTraP2 26.3.1", "known_error": "In our tests on 28 metals, its plasma frequencies missed the measured ones by 13% in the median and were mostly too high, most of all in the magnets Fe and FeSn, at 1.7 and 2.6 times the measured."}, "notes": ["BoltzTraP2 interpolated the bands from 357 irreducible k-points. The sums over the Fermi surface are at 300 K, without spin–orbit coupling. The plasma frequency is Drude's, unscreened. All electrons are taken to have one mean free path λ, which isn't calculated. Correlations that make electrons heavier are left out."], "values": {"plasma_frequency_eV": 7.99, "rms_fermi_velocity_1e5_m_per_s": 12.0, "resistivity_times_mean_free_path_1e-16_ohm_m2": 9.55, "lowest_plasma_frequency_eV": 7.95, "highest_plasma_frequency_eV": 8.02, "resistivity_times_mean_free_path_along_best_axis_1e-16_ohm_m2": 9.39, "resistivity_times_mean_free_path_along_worst_axis_1e-16_ohm_m2": 9.89}, "structure": {"cell": {"a": 8.442, "c": 3.852}, "sites": [["Cu", "2a", 0, 0, 0], ["Au", "8i", 0.3152, 0, 0], ["Zn", "8h", 0.3381, 0.3381, 0]], "relaxed_in": "r²SCAN", "starting_structure": "a calculated one from the Alexandria database"}, "ground_state": {"method": "r²SCAN", "program": "dft", "energy_above_hull_meV_per_atom": 39, "magnetic_order": "none"}, "notes_on_the_results": {"notes": ["The plasma frequency is 8.02 eV in the ab plane and 7.95 along c, with a root mean square of 7.99. On their own k-mesh, these sums have 0.26 states per eV and atom at the Fermi level.", "The resistivity times λ is 9.39 × 10⁻¹⁶ Ω m² in the ab plane and 9.89 along c, with a harmonic mean of 9.55."]}, "run_times": {"this_property": ["r²SCAN single point with band energies (9 atoms, 320 k-points, bands at 78 k-points): 13 s on 4 vCPUs (AMD EPYC).", "r²SCAN single point with band energies, 4 runs (9 atoms, 320 k-points): from 6 s (bands at 159 k-points) to 11 s (bands at 320 k-points) on 16 vCPUs (AMD EPYC), summing to 37 s.", "BoltzTraP2, band interpolation and Boltzmann transport, 3 runs (9 atoms, 5 bands): from 11 s (78 irreducible k-points) to 12 s (159 irreducible k-points) on 4 vCPUs (Intel Xeon), summing to 34 s.", "Together these used 13 vCPU-minutes."]}}